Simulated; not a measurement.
{"material": "amorphous SiO₂/largely crystalline HfO₂ with an oxide layer of 75% Nb and 25% Th", "family": "dipole layers between amorphous silica and largely crystalline hafnia", "design": {"dopant": "Nb", "codopant": "Th", "share": 25}, "added_cations_1e14_per_cm2": {"Nb": 5.44, "Th": 1.81}, "method": "Learned potentials made this structure. NEP89 quenched the two films, and PET-MAD relaxed them, and then, with every mass set to 25 u, melted the middle of the stack at 5000 K, held it at 3200 K for 4.5 ps, cooled it to 1400 K in 9 ps and then to 100 K, and relaxed it. r²SCAN at 500 eV (PAW, Γ point, dipole correction) then relaxed it for up to 12 steps, towards 0.12 eV/Å. Atoms tagged 0 stayed where the potentials put them, and those tagged 2 moved as one body. The undoped stacks' and crystalline oxides' values were calculated beforehand in the DFT code, with the same PAW files. A threshold shift is the vacuum step of a blank, which is the same stack with a layer of HfO₂, less this stack's.", "check_against_measurements": "This method missed its check: for six elements, differences between mean shifts were 0.32 V off, where 0.25 was allowed and predicting no change gives 0.44. That supports a large change's direction, and not its size. The other quantities are unchecked. No measured shift was compared for Nb. No measured shift was compared for Th.", "limits": "There is no silicon channel, gate metal or fixed charge, and the layer was put at the interface by hand. The potentials have no explicit long-range electrostatics. PET-MAD's energies favour large dipoles more than r²SCAN's do, so it probably exaggerates differences between layers. The slab's free faces can set its gap. The melt's height is fixed by an assumed volume for each oxide, which the added thickness mostly repeats.", "note": "This is one small glass. Its step scatters from glass to glass by 0.6 to 1.2 V, depending on the layer, so only the mean of many is a prediction. A state's shares are as the DFT code divides it among the atoms, and another division would give other shares.", "zero_of_the_shifts": "The blank only adds HfO₂ to HfO₂, which should shift nothing, yet its vacuum step lies 0.26 ± 0.05 V from that of the stack with no layer, for an unknown cause. So the zero of these shifts is unsure by about that much, and those from the blank were mostly more negative than the measured ones. This layer's mean shift is negative from the blank and positive from the stack with no layer, so the calculation doesn't show which way it moves a threshold.", "threshold_shift_of_all_cells_V": {"mean": -0.131, "standard_error": 0.058, "cells": 126, "mean_from_the_stack_with_no_layer": 0.15}, "r2SCAN": {"vacuum_step_hafnia_less_silica_eV": -0.844, "slab_gap_eV": 3.294, "highest_filled_state_shares": {"O": 0.94, "Si": 0.0, "Hf": 0.03, "Nb": 0.0, "Th": 0.02}, "lowest_empty_state_shares": {"O": 0.31, "Si": 0.01, "Hf": 0.02, "Nb": 0.65, "Th": 0.01}, "threshold_shift_V": -0.8, "largest_force_left_eV_per_angstrom": 0.113, "dopants": {"Nb": {"effective_coordination_number": 4.4, "oxygen_bond_angstrom": 1.897, "share_of_its_oxygens_on_Si": 0.28, "share_of_its_oxygens_on_Hf": 0.4}, "Th": {"effective_coordination_number": 5.8, "oxygen_bond_angstrom": 2.373, "share_of_its_oxygens_on_Si": 0.08, "share_of_its_oxygens_on_Hf": 0.67}}, "Si_O_Si_bridges": 44, "oxygens_on_one_Si": 8, "O_O_bonds": 0}, "structure_from_the_learned_potentials": {"cell_angstrom": [10.5, 10.5, 30.0], "elements": "O O O O O O Si Si Si O O O Si O Si Si Si Si O O O O O Si O O O Si O O Si O O O Si O O O Si O O Si O O O O O Si Si O Si O O O O O Si O O Si O Si O Si Si Si O O Si O O O O Hf Hf O Hf Hf O O Hf O O O Hf O O O O O O O Hf O Hf O O O O O Hf Hf O O O Hf Hf Hf O Hf O Hf O O O Hf O Hf O O O O O Hf O O O O O Hf O O Hf O Hf O O O Hf O O Hf Hf O O Nb O O Nb O Th Nb O Nb O O O O Nb O O O O O O O O O Nb Th O", "tags": "110011000000110100011000011101011011011011000001000010111000010101010111122221121222212121222121212221222112111121121212212111122212111111112212111111111111111111111111111", "positions_angstrom": [[0.168, 5.521, 12.376], [2.9, 4.543, 10.039], [2.245, 6.961, 6.067], [9.739, 0.756, 5.281], [0.101, 5.528, 19.786], [6.714, 10.308, 10.417], [4.377, 3.445, 6.849], [8.325, 4.834, 6.629], [2.793, 5.748, 6.996], [3.972, 4.904, 6.216], [1.731, 2.239, 8.919], [9.006, 8.667, 5.608], [3.423, 0.857, 11.602], [2.149, 10.428, 11.877], [6.05, 4.673, 8.857], [7.216, 0.733, 11.621], [5.438, 9.182, 6.685], [8.047, 7.608, 6.406], [8.058, 1.578, 7.052], [2.84, 2.34, 11.334], [3.444, 6.797, 11.053], [2.16, 9.079, 7.818], [0.265, 2.458, 6.857], [9.608, 6.411, 8.64], [4.755, 3.789, 8.409], [7.031, 3.978, 9.912], [1.167, 3.627, 18.662], [0.926, 9.409, 11.647], [3.973, 8.956, 6.01], [8.772, 3.845, 11.789], [6.451, 1.424, 6.929], [6.594, 2.228, 11.704], [5.478, 3.384, 16.823], [10.213, 9.863, 7.488], [9.985, 4.725, 11.189], [0.54, 3.669, 10.617], [1.187, 9.284, 5.41], [5.364, 5.876, 9.674], [5.517, 0.522, 14.013], [9.506, 5.06, 7.742], [9.472, 5.883, 10.155], [4.711, 8.078, 14.632], [5.422, 9.258, 8.328], [1.712, 4.614, 7.468], [3.032, 2.526, 6.735], [6.487, 8.022, 6.279], [5.645, 2.652, 6.217], [3.731, 5.904, 9.764], [9.346, 2.083, 6.191], [3.34, 6.514, 8.308], [2.411, 8.58, 6.282], [6.914, 4.845, 7.476], [3.982, 8.029, 13.199], [8.411, 7.38, 8.014], [0.54, 9.399, 10.04], [10.374, 9.641, 12.886], [2.031, 3.193, 10.237], [0.404, 7.352, 8.411], [8.251, 6.157, 5.692], [1.647, 2.975, 7.49], [6.047, 0.08, 6.126], [2.819, 7.176, 12.476], [5.942, 1.275, 8.462], [7.198, 3.717, 11.486], [10.173, 9.781, 5.867], [5.502, 0.007, 9.362], [8.738, 3.546, 5.708], [4.193, 0.303, 10.273], [0.667, 8.96, 8.432], [0.274, 4.717, 15.166], [2.326, 6.127, 13.617], [4.374, 0.907, 12.922], [7.15, 4.469, 19.03], [2.057, 4.456, 23.187], [9.054, 4.45, 23.193], [0.305, 0.315, 22.895], [0.311, 7.04, 24.288], [3.923, 9.682, 16.937], [5.562, 9.528, 21.033], [7.308, 5.565, 22.908], [7.86, 8.922, 17.262], [7.308, 0.316, 22.902], [5.56, 5.896, 24.719], [0.29, 3.036, 22.704], [3.807, 1.787, 24.288], [8.921, 4.055, 21.096], [2.055, 0.647, 24.705], [2.453, 3.652, 16.43], [5.554, 3.084, 24.672], [2.052, 9.483, 21.043], [2.066, 8.34, 24.651], [3.824, 8.289, 22.7], [0.302, 1.788, 24.287], [1.325, 6.424, 17.549], [3.815, 7.042, 24.288], [9.575, 1.783, 20.053], [9.061, 8.337, 24.665], [9.056, 7.21, 17.307], [2.061, 5.9, 24.711], [2.049, 3.086, 24.654], [5.561, 9.701, 23.184], [0.096, 7.382, 20.882], [9.057, 0.642, 24.713], [3.81, 0.316, 22.893], [5.565, 8.338, 24.663], [7.235, 2.973, 20.461], [7.228, 8.176, 20.599], [5.56, 4.451, 23.196], [8.848, 6.473, 13.899], [3.669, 2.714, 20.56], [2.17, 4.241, 21.056], [5.458, 5.635, 19.462], [5.552, 0.641, 24.711], [9.288, 9.298, 21.082], [1.854, 9.412, 17.277], [7.304, 1.788, 24.295], [9.637, 9.728, 17.509], [9.056, 9.701, 23.186], [5.566, 4.246, 21.016], [9.064, 5.894, 24.717], [3.815, 3.037, 22.707], [0.369, 8.264, 19.177], [3.812, 5.564, 22.903], [5.746, 0.266, 19.322], [4.092, 9.451, 18.947], [5.567, 1.73, 20.793], [9.245, 4.291, 17.452], [9.048, 3.085, 24.671], [7.303, 3.034, 22.71], [2.059, 9.705, 23.18], [2.1, 6.863, 20.793], [0.307, 5.562, 22.902], [3.695, 8.216, 20.54], [1.812, 1.767, 20.498], [0.282, 3.334, 20.552], [10.332, 2.01, 16.722], [8.14, 9.348, 15.21], [8.763, 0.7, 11.894], [2.17, 5.529, 19.218], [7.467, 9.588, 19.207], [0.305, 8.287, 22.702], [7.313, 7.041, 24.294], [8.702, 5.791, 18.74], [7.314, 8.286, 22.705], [6.909, 7.033, 18.698], [0.527, 8.099, 17.14], [1.452, 7.942, 12.1], [3.878, 7.903, 15.984], [0.448, 6.169, 14.126], [5.979, 10.04, 17.267], [7.6, 2.467, 16.519], [0.487, 3.628, 16.87], [3.64, 1.072, 16.248], [8.84, 10.399, 13.79], [5.046, 9.682, 14.815], [8.664, 6.757, 20.612], [4.037, 1.586, 18.798], [5.499, 7.002, 20.896], [7.221, 5.712, 14.062], [7.466, 4.422, 15.271], [3.818, 6.744, 18.977], [8.981, 1.436, 14.638], [6.533, 4.816, 12.498], [6.192, 1.592, 14.962], [0.456, 7.729, 15.234], [6.772, 10.448, 13.046], [7.103, 1.805, 18.693], [3.832, 4.157, 19.002], [3.854, 2.672, 17.191], [0.361, 0.047, 19.689], [5.998, 7.076, 14.612]]}, "structure_after_r2SCAN": {"cell_angstrom": [10.5, 10.5, 30.0], "elements": "O O O O O O Si Si Si O O O Si O Si Si Si Si O O O O O Si O O O Si O O Si O O O Si O O O Si O O Si O O O O O Si Si O Si O O O O O Si O O Si O Si O Si Si Si O O Si O O O O Hf Hf O Hf Hf O O Hf O O O Hf O O O O O O O Hf O Hf O O O O O Hf Hf O O O Hf Hf Hf O Hf O Hf O O O Hf O Hf O O O O O Hf O O O O O Hf O O Hf O Hf O O O Hf O O Hf Hf O O Nb O O Nb O Th Nb O Nb O O O O Nb O O O O O O O O O Nb Th O", "tags": "110011000000110100011000011101011011011011000001000010111000010101010111122221121222212121222121212221222112111121121212212111122212111111112212111111111111111111111111111", "positions_angstrom": [[0.343, 5.472, 12.285], [2.892, 4.553, 10.037], [2.245, 6.961, 6.067], [9.739, 0.756, 5.281], [0.253, 5.481, 19.653], [6.728, 10.271, 10.393], [4.377, 3.445, 6.849], [8.325, 4.834, 6.629], [2.793, 5.748, 6.996], [3.972, 4.904, 6.216], [1.731, 2.239, 8.919], [9.006, 8.667, 5.608], [3.441, 0.885, 11.578], [2.197, 10.422, 11.843], [6.05, 4.673, 8.857], [7.294, 0.707, 11.561], [5.438, 9.182, 6.685], [8.047, 7.608, 6.406], [8.058, 1.578, 7.052], [2.82, 2.358, 11.332], [3.489, 6.816, 11.036], [2.16, 9.079, 7.818], [0.265, 2.458, 6.857], [9.608, 6.411, 8.64], [4.755, 3.789, 8.409], [7.06, 3.977, 9.882], [1.333, 3.59, 18.519], [0.955, 9.427, 11.624], [3.973, 8.956, 6.01], [8.8, 3.888, 11.796], [6.451, 1.424, 6.929], [6.679, 2.206, 11.646], [5.588, 3.418, 16.728], [10.213, 9.863, 7.488], [10.02, 4.737, 11.159], [0.502, 3.654, 10.514], [1.187, 9.284, 5.41], [5.371, 5.876, 9.664], [5.582, 0.588, 13.944], [9.506, 5.06, 7.742], [9.464, 5.906, 10.158], [4.792, 8.145, 14.507], [5.422, 9.258, 8.328], [1.712, 4.614, 7.468], [3.032, 2.526, 6.735], [6.487, 8.022, 6.279], [5.645, 2.652, 6.217], [3.738, 5.904, 9.762], [9.346, 2.083, 6.191], [3.34, 6.514, 8.308], [2.411, 8.58, 6.282], [6.914, 4.845, 7.476], [3.979, 8.156, 13.12], [8.411, 7.38, 8.014], [0.544, 9.423, 10.021], [10.447, 9.672, 12.883], [2.019, 3.203, 10.227], [0.404, 7.352, 8.411], [8.251, 6.157, 5.692], [1.647, 2.975, 7.49], [6.047, 0.08, 6.126], [2.85, 7.226, 12.441], [5.942, 1.275, 8.462], [7.236, 3.711, 11.456], [10.173, 9.781, 5.867], [5.511, 0.006, 9.359], [8.738, 3.546, 5.708], [4.205, 0.341, 10.244], [0.667, 8.96, 8.432], [0.341, 4.697, 15.066], [2.415, 6.168, 13.586], [4.428, 0.962, 12.862], [7.305, 4.463, 18.88], [2.207, 4.424, 23.052], [9.204, 4.417, 23.058], [0.456, 0.282, 22.76], [0.461, 7.007, 24.153], [4.052, 9.686, 16.845], [5.713, 9.497, 20.908], [7.458, 5.532, 22.773], [7.983, 8.883, 17.19], [7.458, 0.283, 22.767], [5.71, 5.863, 24.584], [0.44, 3.004, 22.569], [3.957, 1.754, 24.153], [9.067, 4.042, 20.957], [2.206, 0.614, 24.57], [2.59, 3.673, 16.275], [5.704, 3.052, 24.538], [2.183, 9.431, 20.908], [2.216, 8.307, 24.516], [3.974, 8.256, 22.565], [0.452, 1.755, 24.152], [1.467, 6.403, 17.408], [3.965, 7.009, 24.153], [9.707, 1.77, 19.92], [9.211, 8.304, 24.53], [9.205, 7.178, 17.188], [2.211, 5.867, 24.576], [2.199, 3.054, 24.519], [5.711, 9.669, 23.049], [0.256, 7.328, 20.765], [9.207, 0.609, 24.578], [3.96, 0.283, 22.758], [5.715, 8.305, 24.528], [7.388, 2.962, 20.326], [7.387, 8.159, 20.473], [5.71, 4.418, 23.061], [8.946, 6.467, 13.696], [3.808, 2.689, 20.435], [2.32, 4.208, 20.916], [5.61, 5.626, 19.319], [5.702, 0.609, 24.576], [9.436, 9.267, 20.95], [1.987, 9.403, 17.19], [7.455, 1.755, 24.16], [9.779, 9.674, 17.418], [9.206, 9.668, 23.051], [5.714, 4.23, 20.865], [9.214, 5.862, 24.582], [3.965, 3.004, 22.572], [0.505, 8.198, 19.057], [3.962, 5.531, 22.768], [5.888, 0.252, 19.214], [4.226, 9.451, 18.847], [5.729, 1.708, 20.682], [9.393, 4.235, 17.332], [9.198, 3.052, 24.536], [7.453, 3.002, 22.575], [2.209, 9.673, 23.045], [2.255, 6.816, 20.659], [0.457, 5.53, 22.767], [3.84, 8.182, 20.411], [1.955, 1.736, 20.357], [0.428, 3.3, 20.416], [10.516, 1.947, 16.588], [8.23, 9.342, 15.141], [8.842, 0.645, 11.793], [2.32, 5.506, 19.068], [7.621, 9.598, 19.104], [0.455, 8.254, 22.567], [7.463, 7.009, 24.16], [8.867, 5.764, 18.614], [7.464, 8.253, 22.57], [7.067, 7.045, 18.554], [0.664, 8.083, 17.028], [1.466, 7.944, 12.032], [4.029, 7.902, 15.888], [0.522, 6.161, 14.045], [6.106, 10.016, 17.169], [7.702, 2.555, 16.434], [0.642, 3.571, 16.736], [3.755, 1.082, 16.169], [8.895, 10.418, 13.742], [5.115, 9.742, 14.733], [8.813, 6.731, 20.477], [4.19, 1.583, 18.686], [5.66, 6.974, 20.757], [7.29, 5.769, 13.915], [7.508, 4.576, 15.217], [3.966, 6.73, 18.845], [9.015, 1.48, 14.552], [6.52, 4.798, 12.435], [6.261, 1.672, 14.862], [0.526, 7.737, 15.124], [6.84, 10.472, 13.0], [7.233, 1.809, 18.554], [3.965, 4.133, 18.861], [3.972, 2.701, 17.087], [0.488, -0.0, 19.579], [6.105, 7.188, 14.375]]}, "run_times": ["melt and quench of 2 cells with the learned potential PET-MAD, 64 runs (171 atoms): 2,318 to 5,538 s each on 4 vCPUs (AMD EPYC, Intel Xeon).", "r²SCAN relaxation, 128 runs (171 atoms): 137 to 704 s each on 16 vCPUs (AMD EPYC, Intel Xeon).", "HSE06 single point, 4 runs (171 atoms): 494 to 1,164 s each on 16 vCPUs (AMD EPYC, Intel Xeon)."]}